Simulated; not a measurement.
{"formula": "AgBeF3", "space_group": "C2/c", "property": "effective masses", "method": {"name": "r²SCAN without spin–orbit coupling or phonons, as the bare bands' conductivity masses, averaged over each edge's carriers at 300 K", "program": "The DFT code and BoltzTraP2 26.3.1", "known_error": "We have no test on bands as narrow as its holes', whose masses depend strongly on the functional, and whose real carriers often hop as small polarons, while in our tests the electrons' masses of 12 semiconductors were 8% off HSE06's."}, "notes": ["A carrier's mass is the harmonic mean over directions.", "The distance to the next band is the least at one k-point, among the states within 0.1 eV of the edge.", "Values are capped at 50 mₑ. A heavier mass is only rough, and the interpolation's noise can make it far too light.", "Coordinates of k are in the reciprocal axes of the conventional cell.", "The remaining notes are on the crystal's structure and ground state.", "r²SCAN puts Cu's and Ag's filled d levels too high, so such a compound's gap is typically 1 to 2 eV too narrow, and can close."], "values": {"electron_mass_mₑ": 0.66, "electron_masses_by_direction_mₑ": {"at 2° from [10−1]": 0.71, "across that direction": 0.64}, "electron_density_of_states_mass_mₑ": 0.65, "effective_density_of_conduction_states_at_300_K_per_cm3": 1.3e+19, "conduction_bottom_at": "Γ", "distance_to_the_next_conduction_band_eV": 1.83, "hole_mass_mₑ": 14, "hole_masses_by_direction_mₑ": {"along b": 9.5, "at 3° from the normal to the bc plane": 11, "at 3° from c": "over 50"}, "hole_density_of_states_mass_mₑ": 15, "effective_density_of_valence_states_at_300_K_per_cm3": 1.5e+21, "valence_top_at": "zone-boundary point k = (0, 1, 0)", "distance_to_the_next_valence_band_eV": 0.0}, "structure": {"cell": {"a": 10.107, "b": 10.256, "c": 4.756, "beta": 93.52}, "sites": [["Ag", "4e", 0, 0.1049, 0.25], ["Ag", "4e", 0, 0.7086, 0.25], ["Be", "8f", 0.209, 0.4192, 0.2747], ["F", "8f", 0.1402, 0.0903, 0.7184], ["F", "8f", 0.1372, 0.296, 0.1841], ["F", "8f", 0.163, 0.4627, 0.5736]], "relaxed_in": "r²SCAN", "starting_structure": "a calculated one from the Open Quantum Materials Database"}, "ground_state": {"method": "r²SCAN", "program": "dft", "energy_above_hull_meV_per_atom": 9, "magnetic_order": "none"}, "notes_on_the_results": {"notes": ["Holes, whose edge lies at the zone-boundary point k = (0, 1, 0): 9.53 mₑ along b, 11.2 at 3° from the normal to the bc plane and 50 at 3° from c, with a harmonic mean of 14.0. Their density-of-states mass, with all bands and valleys, is 14.9 mₑ. At the edge's own wavevector, the next band lies 0.06 eV lower. Among the states within 0.1 eV of the edge, that vertical distance falls to zero."]}, "run_times": {"this_property": ["r²SCAN single point with band energies, 5 runs (20 atoms, 40 k-points): from 5 s (bands at 67 k-points) to 22 s (bands at 296 k-points) on 16 vCPUs (AMD EPYC), summing to 60 s.", "r²SCAN single point with band energies (20 atoms, 40 k-points, bands at 1 k-point): 15 s on 4 vCPUs (Intel Xeon).", "BoltzTraP2, band interpolation and Boltzmann transport (20 atoms, 11 bands, 471 irreducible k-points): 7 s on 4 vCPUs (AMD EPYC).", "Together these used 17 vCPU-minutes."]}}